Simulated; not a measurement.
{"formula": "Rb4P2Se9", "space_group": "C2/c", "property": "band gap", "method": {"name": "HSE06, without phonons or spin–orbit coupling, but for the values that name the coupling", "program": "dft", "known_error": "In our tests on 150 semiconductors to which it gave 1 to 4 eV, HSE06 missed the measured gap by 0.3 eV on average, and was up to about 1 eV too narrow in ionic ones."}, "notes": ["Coordinates of k are in the reciprocal axes of the conventional cell."], "values": {"band_gap_eV": 2.38, "gap_type": "direct", "valence_top_at": "zone-boundary point k = (0.5, 0.5, −0.5)", "conduction_bottom_at": "zone-boundary point k = (0.5, 0.5, −0.5)", "least_direct_gap_eV": 2.38, "band_gap_with_spin_orbit_eV": 2.37}, "structure": {"cell": {"a": 9.637, "b": 10.46, "c": 19.058, "beta": 93.27}, "sites": [["Rb", "8f", 0.0319, 0.2501, 0.4748], ["Rb", "8f", 0.1593, 0.0897, 0.8219], ["P", "8f", 0.2382, 0.0065, 0.617], ["Se", "4e", 0, 0.3992, 0.25], ["Se", "8f", 0.0237, 0.4796, 0.8535], ["Se", "8f", 0.1276, 0.1309, 0.1777], ["Se", "8f", 0.1806, 0.2009, 0.6423], ["Se", "8f", 0.2485, 0.4679, 0.9951]], "relaxed_in": "r²SCAN+rVV10", "starting_structure": "a calculated one from the Materials Project"}, "ground_state": {"method": "r²SCAN+rVV10", "program": "dft", "energy_above_hull_meV_per_atom": 0, "band_gap_eV": 1.76, "magnetic_order": "none"}, "notes_on_the_results": {"notes": ["The gap with spin–orbit coupling is HSE06's, less the 0.01 eV that the coupling takes from the gap in r²SCAN on this structure."]}, "run_times": {"this_property": ["HSE06 single point with band energies (30 atoms, 9 k-points, bands at 7 k-points): 52 s on 32 vCPUs (AMD EPYC).", "r²SCAN single point (30 atoms, 16 k-points): 26 s on 4 vCPUs (Intel Xeon 6975P-C).", "r²SCAN single point (30 atoms, 48 k-points): 35 s on 16 vCPUs (Intel Xeon).", "r²SCAN single point with band energies (30 atoms, 16 k-points, bands at 40 k-points): 4 s on one H100 GPU.", "r²SCAN single point with band energies (30 atoms, 16 k-points, bands at 12 k-points): 1.8 min on 4 vCPUs (Intel Xeon).", "r²SCAN+SOC single point with band energies (30 atoms, 16 k-points, with a search for the band edges over many further k-points): 40 s on 16 vCPUs (AMD EPYC).", "Together these used 57 vCPU-minutes and 4 s of an H100.", "Of these, the runs added for a study of the band edges with spin–orbit coupling (methods run: r²SCAN, r²SCAN+SOC) used 29 vCPU-minutes and 4 s of an H100.", "A calculation may also rest on runs that weren't added for it."]}}